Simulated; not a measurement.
{"formula": "Cu2MgV2O8", "space_group": "P2_1/c", "property": "band gap", "method": {"name": "HSE06, without phonons or spin–orbit coupling", "program": "dft", "known_error": "In our tests on nine magnetic oxides of copper, HSE06's gap was always wider than the measured one, by 1.4 eV on average."}, "notes": ["Whether the gap is direct is judged in the zone of the magnetic cell, which is twice as large as the crystal's primitive cell and folds its bands.", "Excitations within a partly filled d shell can absorb light far below this gap.", "The remaining notes are on the crystal's structure and ground state.", "r²SCAN can choose the wrong magnetic order, or give one to a crystal that really has none."], "caution": "The crystal's structure or ground state is in some doubt; see the notes after the results.", "values": {"band_gap_eV": 3.39, "gap_type": "indirect", "least_direct_gap_eV": 3.43, "sizes_of_the_largest_moments_within_atomic_spheres_μB": {"Cu": 0.75}}, "structure": {"cell": {"a": 6.433, "b": 8.231, "c": 11.61, "beta": 90.19}, "sites": [["Cu", "4e", 0.1234, 0.0573, 0.3733], ["Cu", "4e", 0.2636, 0.686, 0.3729], ["Mg", "4e", 0.3874, 0.1622, 0.9506], ["V", "4e", 0.1085, 0.5862, 0.633], ["V", "4e", 0.396, 0.0392, 0.6543], ["O", "4e", 0.0081, 0.0991, 0.1404], ["O", "4e", 0.0787, 0.2171, 0.915], ["O", "4e", 0.1623, 0.5121, 0.0972], ["O", "4e", 0.1862, 0.6316, 0.774], ["O", "4e", 0.3095, 0.5757, 0.5295], ["O", "4e", 0.3767, 0.0382, 0.7986], ["O", "4e", 0.4166, 0.1051, 0.3844], ["O", "4e", 0.4629, 0.2324, 0.6057]], "relaxed_in": "r²SCAN", "starting_structure": "a measured one from the Crystallography Open Database"}, "ground_state": {"method": "r²SCAN", "program": "dft", "energy_above_hull_meV_per_atom": 2, "band_gap_eV": 1.24, "magnetic_order": "antiferromagnetic"}, "notes_on_the_results": {"notes": ["The remaining notes are on the crystal's structure and ground state.", "Learned potentials relaxed some other structures of this formula and put them higher, and DFT didn't calculate them, so one may still be lower."]}, "run_times": {"this_property": ["HSE06 single point with band energies (104 atoms, 4 k-points, bands at 3 k-points, spin-polarised): 2.7 min on 32 vCPUs (AMD EPYC)."]}}